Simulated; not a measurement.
{"formula": "LiCr(PO4)F", "space_group": "P-1", "property": "Bader charges", "method": {"name": "r²SCAN+U (U = 1 eV on Cr), with Bader's analysis of the density", "program": "our DFT code", "known_error": "In our tests on over 100 crystals, our DFT code's and VASP's mean charges of an element differed by 0.01 e in the median, and by about 0.3 e at most, in perchlorates, where our DFT code's match a calculation with all the electrons."}, "notes": ["A Bader charge is not an oxidation state: in a salt it's usually smaller, and in an alloy it also counts how the atoms share the space.", "Our own script averages the atoms' charges, and gives any maximum of the density on a bond between two like atoms of a non-metal or metalloid to those atoms.", "The remaining notes are on the crystal's structure and ground state.", "In our tests on oxides, the gap in r²SCAN with a U missed measured ones by 0.5 eV on average, and was about as often too wide as too narrow.", "r²SCAN+U can choose the wrong magnetic order, or give one to a crystal that really has none."], "caution": "The crystal's structure or ground state is in some doubt; see the notes after the results.", "values": {"mean_charges_e": {"Li": 0.92, "Cr": 2.02, "P": 3.89, "O": -1.52, "F": -0.75}, "mean_basin_volumes_Å3": {"Li": 3.2, "Cr": 7.5, "P": 2.7, "O": 14.7, "F": 12.3}}, "structure": {"cell": {"a": 5.122, "b": 5.272, "c": 7.129, "alpha": 106.96, "beta": 108.29, "gamma": 98.35}, "sites": [["Li", "2i", 0.2708, 0.6165, 0.195], ["Cr", "1a", 0, 0, 0], ["Cr", "1b", 0, 0, 0.5], ["P", "2i", 0.3215, 0.6422, 0.7612], ["O", "2i", 0.1151, 0.6628, 0.8827], ["O", "2i", 0.2541, 0.7859, 0.6022], ["O", "2i", 0.3098, 0.3385, 0.6563], ["O", "2i", 0.3702, 0.2399, 0.0767], ["F", "2i", 0.1272, 0.9349, 0.2639]], "relaxed_in": "r²SCAN+U (U = 1 eV on Cr)", "starting_structure": "a calculated one from the Materials Project"}, "ground_state": {"method": "r²SCAN+U", "program": "our DFT code", "energy_above_hull_meV_per_atom": 0, "magnetic_order": "ferromagnetic", "kind_of_order_is_decided_in_this_method": false}, "notes_on_the_results": {"notes": ["The remaining notes are on the crystal's structure and ground state.", "The magnetic order is undecided, since the lowest states are too close to rank with confidence.", "The gap depends on the order: in r²SCAN+U and on the same k-points, another state, with opposed spins and no net moment, has a gap that is 0.26 eV wider."]}, "run_times": {"this_property": ["Our DFT code, r²SCAN+U single point with Bader charges (16 atoms, 288 k-points, spin-polarised): 47 s on 16 vCPUs (Intel Xeon)."]}}